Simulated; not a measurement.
{"formula": "Sc3Mg6Ag", "space_group": "P2_1/m", "property": "magnetic ground state among collinear orders", "method": {"name": "r²SCAN", "program": "dft", "known_error": "On metals with no moment on V to Ni or in an f shell in our tests, it told rightly whether a magnet has a net moment or is an antiferromagnet in 4 of 7, gave moments to 7 of 18 that have no magnetic order, and made weak magnets' moments several times too large. Its competing phases and elements may have used any of our builds. Put on one zero, their energies agreed within 0.13 meV per atom in nine of ten, but about one magnetic run in fifty ended in another state."}, "notes": ["The moments are spins alone, and a site's is that within a sphere whose radius is about 0.4 of its atom's shortest bond.", "A label such as Sc1 counts that element's sites, in the structure's order.", "The polarisation is averaged over about 0.1 eV.", "r²SCAN can give a metal moments that are too large, or that the real one lacks, and can choose the wrong order."], "caution": "Some of these results are doubtful; see the notes after them.", "structure": {"cell": {"a": 8.778, "b": 4.917, "c": 10.544, "beta": 104.16}, "sites": [["Sc", "2e", 0.0411, 0.25, 0.4002], ["Sc", "2e", 0.2462, 0.25, 0.0107], ["Sc", "2e", 0.8605, 0.25, 0.7931], ["Mg", "2e", 0.1773, 0.25, 0.7033], ["Mg", "2e", 0.3653, 0.25, 0.3218], ["Mg", "2e", 0.5487, 0.25, 0.8853], ["Mg", "2e", 0.6432, 0.25, 0.1848], ["Mg", "2e", 0.721, 0.25, 0.4903], ["Mg", "2e", 0.9395, 0.25, 0.0967], ["Ag", "2e", 0.4531, 0.25, 0.6059]], "relaxed_in": "r²SCAN", "starting_structure": "a calculated one from the Alexandria database"}, "values": {"magnetic_order": "ferromagnetic", "kind_of_order_is_decided_in_this_method": true, "net_moment_μB_per_formula_unit": 0.91, "magnetisation_T": 0.048, "site_moments_μB": {"Sc1": 0.37, "Sc3": 0.18}, "spin_polarisation_at_fermi_level_percent": 17, "list_of_orders": [{"order": "spins opposed in none of the Sc1–Sc1 pairs at 3.43 Å, none of the Sc3–Sc3 pairs at 5.08 Å and all of the Sc1–Sc3 pairs at 7.37 Å", "energy_meV_per_magnetic_atom": -0.1}, {"order": "parallel spins", "energy_meV_per_magnetic_atom": 0}, {"order": "spins opposed in none of the Sc1–Sc1 pairs at 3.43 Å, all of the Sc3–Sc3 pairs at 5.08 Å and all of the Sc1–Sc3 pairs at 7.37 Å", "energy_meV_per_magnetic_atom": 4.6}, {"order": "spins opposed in all of the Sc1–Sc1 pairs at 3.43 Å, none of the Sc3–Sc3 pairs at 5.08 Å and all of the Sc1–Sc3 pairs at 7.37 Å", "energy_meV_per_magnetic_atom": 25}]}, "ground_state": {"method": "r²SCAN", "program": "dft", "energy_above_hull_meV_per_atom": 33}, "notes_on_the_results": {"notes": ["By their coarse meshes of k-points, the list's energies can be several meV off.", "This is the lowest state found from 28 collinear starts. The list's distances and energies, per magnetic atom, are from rougher runs with fewer k-points, on the structure relaxed from parallel spins. With the full k-points, and relaxed only where that promised a gain, the best other state lies 5.5 meV per magnetic atom higher. The list leaves out further states, from +4.6 up. The atoms that count as magnetic here are 1/3 of the Sc."]}}